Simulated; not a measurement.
{"formula": "Sr3InRhO6", "space_group": "R-3c", "property": "point defect", "of": {"defect": "La on Sr's site"}, "method": {"name": "DD-RSH-CAM supercell at one k-point, with the atoms held where r²SCAN left them after a search in PBEsol, and corrected for its size", "program": "VASP 6.6.1, with our DFT code for the band gap and the permittivities, and pydefect 0.10.1 for the correction", "known_error": "Seventeen donors' levels were 0.19 eV from measured ones on average, but the six deeper than 0.1 eV were 0.4 off and the worst 1.7."}, "notes": ["Charges from +1 to −1 were calculated, in a supercell of 66 atoms whose images lie 9.6 Å apart. There, at one mean-value k-point, away from Γ, VASP relaxed eleven defect structures with PBEsol, and then, with r²SCAN, the best at each charge that the defect held. A relaxation stops, often at its first step in the second functional, once it is predicted to gain under 4 meV more in the first or 8 meV in the second, and that gain is counted. One that runs out of steps may have up to 50 meV left. The size correction (after Kumagai and Oba) uses a static permittivity of 12.1 to 13.8 by axis.", "Only the nearest neighbours are listed, so longer bonds may be left out.", "The remaining notes are on the crystal's structure and ground state.", "The gap of an oxide of Zn, Cd, In or tetravalent Sn in r²SCAN is often half the real one."], "caution": "Some of these results are doubtful; see the notes after them.", "structure": {"cell": {"a": 9.631, "c": 11.425}, "sites": [["Sr", "18e", 0.3694, 0, 0.25], ["In", "6a", 0, 0, 0.25], ["Rh", "6b", 0, 0, 0], ["O", "36f", 0.0206, 0.1748, 0.385]], "relaxed_in": "r²SCAN", "starting_structure": "a calculated one from the Materials Project"}, "values": {"host_band_gap_eV": 4.6, "stable_charges": [1, 0], "further_charges_may_be_stable": true, "transition_levels": [{"charges": "+1/0", "above_valence_band_eV": 3.79, "below_conduction_band_eV": 0.81}]}, "ground_state": {"method": "r²SCAN", "program": "our DFT code", "energy_above_hull_meV_per_atom": 0, "magnetic_order": "none"}, "notes_on_the_results": {"notes": ["VASP then ran DD-RSH-CAM on three of the defect's structures and on the perfect cell, with the atoms held. Those are the states that were stable in r²SCAN or might become so, with any other spin that lay lowest in PBEsol but that neither of the two could hold, and the hybrid hasn't tested any other charge. The valence-band top is the perfect cell's highest level, moved by r²SCAN's step from its k-point to the true top, and the gap of 4.6 eV is DD-RSH-CAM's by our DFT code. DD-RSH-CAM's share of exact exchange falls from 100% at short range to 22% at long range, which is the inverse of the crystal's electronic permittivity, and is half way between at 0.3 Å. Where a band edge is made of d levels whose shell isn't full, DD-RSH-CAM's gap can be far too wide: by 1 to 3 eV in the monoxides from MnO to NiO (Liu et al., 2020, J. Phys.: Condens. Matter 32, 015502). In our tests it is 0.7 eV too wide in TiO₂, whose shell is empty, and in LiCoO₂, whose cobalt has no moment, it is 6.5 eV where HSE06 gives 4.2.", "As the Fermi level rises through the gap, the defect's charge goes from +1 to 0. (+1/0) lies 3.79 eV above the valence-band top and 0.81 eV below the conduction-band bottom. No negative state was found to be stable in the gap (but no starting structure put a second electron into the first one's distortion).", "Counting from the valence-band top, the study from r²SCAN's energies, in HSE06's gap of 3.3 eV, has (+1/0) at 2.43 eV. That puts (+1/0) 0.89 eV below HSE06's conduction-band bottom. That study's energy at a charge of 0 isn't plain r²SCAN's, whose self-interaction tends to spread a carrier. The trapped electron's energy is taken from its orbital, as calculated in the same structure without that carrier.", "At a charge of +1, it has 8 O at 2.44 to 2.63 Å, where Sr had 8 O at 2.51 to 2.69 Å. At a charge of 0, with one unpaired electron and 76% of the atoms' spin on one Rh, it has 8 O at 2.48 to 2.65 Å, where Sr had 8 O at 2.51 to 2.69 Å.", "With self-interaction taken out, the study in r²SCAN traps an electron 0.89 eV from the conduction-band bottom, at a charge of 0. Methods can differ by half an eV or more on such a carrier, even on one structure.", "Where La has a partly filled d or f shell, its levels are less sure, since its structures and spins come from semilocal functionals, and a hybrid too can misplace such a shell. At a charge of −1 the extra electrons spread widely from each of the search's usual starting structures that settled in PBEsol, whose conduction band lies too low. So four distorted starting structures were relaxed again at a k-point where that band lies 0.34 eV higher. The lowest structure that kept those electrons localised was relaxed in r²SCAN at the usual k-point, and kept them there too."]}, "run_times": {"this_property": ["Our DFT code, r²SCAN DFPT permittivity and Born charges with their ground state (22 atoms, 54 k-points, further k-points of its own for the field's response): 24 s on 16 vCPUs (AMD EPYC).", "Our DFT code, RPA@r²SCAN dielectric matrix at one q-point with its ground state (22 atoms, 4 k-points, 1,276 empty bands, 150 eV screening cutoff): 28 s on 16 vCPUs (AMD EPYC).", "Our DFT code, DD-RSH-CAM single point (22 atoms, 32 k-points): 49 s on 16 vCPUs (AMD EPYC).", "Our DFT code, r²SCAN single point (22 atoms, 32 k-points): 10 s on 4 vCPUs (AMD EPYC).", "Our DFT code, HSE06 single point (22 atoms, 32 k-points): 38 s on 16 vCPUs (AMD EPYC).", "Our DFT code, r²SCAN single point with band energies (22 atoms, 54 k-points, bands at 4 k-points): 15 s on 4 vCPUs (AMD EPYC).", "Our DFT code, r²SCAN DFPT Γ-point phonons, permittivity and Born charges with their ground state (22 atoms, 54 k-points, further k-points of its own for the field's response): 60 s on 16 vCPUs (AMD EPYC).", "pydefect, finite-size charge corrections, 18 runs: 2 to 3 s each on 4 vCPUs (AMD EPYC), summing to 41 s.", "Its runs, timed or not, include those on the perfect crystal, and the semilocal search for the defect's structures."]}}